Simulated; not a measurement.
{"formula": "Ca2MgRh4Ge3", "space_group": "P-4m2", "property": "surface energy and work function", "of": {"face": "(1 0 1)", "terminations": ["2 Ca, with RhGe at 0.96 Å beneath it as cut", "MgRh, with RhGe at 0.51 Å beneath it as cut"]}, "method": {"name": "r²SCAN on a slab", "program": "dft", "known_error": "In our r²SCAN tests, work functions were 0.2 eV too low on average and up to 0.7 (37 faces of 16 crystals), and five elements' mean surface energies within 21% of measurement; compounds' are untested."}, "notes": ["The surface stress is rough: in our test on one face of a metal, it went from 0.8 to 1.9 N/m with the mesh and the thickness.", "The slab's two sides differ, so its energy and stress are their means, and any pair of numbers is in the order of the terminations.", "The slab is bare and stoichiometric. A learned potential (PET-OMat) chose its cut and starting positions, from which r²SCAN relaxed it, with its middle held. A reconstruction may have been missed, and no other thickness was tried."], "structure": {"cell": {"a": 4.152, "c": 10.452}, "sites": [["Ca", "2g", 0, 0.5, 0.2555], ["Mg", "1a", 0, 0, 0], ["Rh", "1c", 0.5, 0.5, 0.5], ["Rh", "1d", 0, 0, 0.5], ["Rh", "2g", 0, 0.5, 0.8581], ["Ge", "1b", 0.5, 0.5, 0], ["Ge", "2g", 0, 0.5, 0.6245]], "relaxed_in": "r²SCAN", "starting_structure": "a calculated one from the Alexandria database", "slab": {"atoms": 30, "thickness_A": 11.6, "surface_cell": {"a": 4.15, "b": 11.25, "gamma": 90.0}}}, "values": {"mean_surface_energy_J_per_m2": 1.3, "work_function_eV": [2.45, 4.02], "mean_tensile_surface_stress_averaged_over_directions_N_per_m": 1.1, "outer_atoms_move_out_from_slab_middle_A": [{"Ca": -0.25}, {"Rh": -0.3, "Mg": 0.17}]}, "ground_state": {"method": "r²SCAN", "program": "dft", "energy_above_hull_meV_per_atom": 16, "magnetic_order": "none"}, "notes_on_the_results": {"notes": ["The cut breaks 17.1 Ca–Rh (3.17 to 3.29 Å), 10.7 Ca–Ge (3.19 to 3.38 Å), 6.4 Ca–Mg (3.38 Å), 6.4 Rh–Ge (2.45 to 2.55 Å), 4.3 Mg–Ge (2.94 Å), 4.3 Rh–Rh (2.94 Å) and 2.1 Mg–Rh (2.55 Å) bonds per nm², for the two new faces together.", "Another cut of this face gives 1.32 J/m², as the mean of its two sides."]}, "run_times": {"this_property": ["The learned potential PET-OMat, first guess at the structure, which DFT may not use (10 atoms): 7 s on 4 vCPUs (AMD EPYC).", "The learned potential PET-OMat, screening and relaxations of candidate slabs, 3 runs (at most 112 atoms): from 28 s (1 face) to 6.4 min (13 faces) on 16 vCPUs (AMD EPYC), summing to 8.0 min.", "r²SCAN relaxation in a fixed cell, 5 runs (cell with vacuum): from 8 s (10 atoms, 81 k-points, 4 steps) to 3.7 min (30 atoms, 36 k-points, 5 steps) on 16 vCPUs, summing to 8.0 min.", "r²SCAN single point (10 atoms, 196 k-points, cell with vacuum): 72 s on 4 vCPUs (Intel Xeon).", "r²SCAN single point, 8 runs: from 10 s (10 atoms, 1,372 k-points) to 2.0 min (30 atoms, 84 k-points, cell with vacuum) on 16 vCPUs, summing to 9.4 min.", "Together these used 6.9 vCPU-hours.", "These runs were for 5 cuts of its faces together."]}}